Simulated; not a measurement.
{"formula": "CH3NH3F", "space_group": "R3m", "property": "lattice thermal conductivity", "of": {"temperature_K": 300}, "method": {"name": "the phonons' Boltzmann equation with three-phonon, four-phonon and isotope scattering, and wave-like tunnelling between branches, on forces from r²SCAN+rVV10", "program": "The DFT code, phono3py 4.13 and FourPhonon 1.3, with our own scripts for the force constants", "known_error": "In our tests near 300 K, some in PBEsol, crystals that were too anharmonic for this method or had imaginary modes came out at 0.3 to 4 times the measured value."}, "notes": ["The crystal is taken as perfectly ordered, and any mixing of its elements on one kind of site, as in a solid solution, would usually lower the conductivity, and greatly if their masses differ widely.", "An element's sites are numbered in the order in which the structure lists them.", "Wavevectors q are in the reciprocal axes of the conventional cell.", "The remaining notes are on the crystal's structure and ground state.", "In a crystal of molecules, the gap in r²SCAN+rVV10 was typically 35 to 45% narrower than by G₀W₀ in our tests."], "caution": "Some of these results are doubtful; see the notes after them.", "values": {"conductivity_W_per_m_K": null}, "structure": {"cell": {"a": 4.421, "c": 12.953}, "sites": [["C", "3a", 0, 0, 0], ["H", "9b", 0.1291, 0.8709, 0.141], ["H", "9b", 0.1995, 0.8005, 0.638], ["N", "3a", 0, 0, 0.1143], ["F", "3a", 0, 0, 0.5013]], "relaxed_in": "r²SCAN+rVV10", "starting_structure": "a calculated one from the Open Quantum Materials Database"}, "ground_state": {"method": "r²SCAN+rVV10", "program": "dft", "energy_above_hull_meV_per_atom": 72, "magnetic_order": "none"}, "notes_on_the_results": {"notes": ["The conductivity isn't settled, since at 300 K the calculated widths of its phonons are on average 34.7% of their frequencies, counting none as over 100%, and we trust this perturbation theory only up to 8%. Without four-phonon scattering, whose calculated rates are unsure once they are so high, the mean width would be 12.3%. The fitted force constants give no imaginary phonon.", "Much of the heat would pass by tunnelling between modes, which this method overestimates in a crystal of weakly bound layers, chains or molecules. The solution itself came to 4.27 W/(m K), as a mean over directions. That and the figures below may be far off, and count as no values. In our tests, crystals that were too anharmonic mostly came out at 0.4 to 0.9 times their measured conductivities, but CuI at 4 times. The force constants were fitted to the forces in 158 randomly displaced supercells, with Born charges found by perturbation theory with r²SCAN.", "By direction, the solution came to 5.27 W/(m K) in the plane of a and b, and 2.25 along c. The lowest isn't settled, since much of it is tunnelling between modes, which this method overestimates across weakly bound layers or chains. The middle principal value, 5.27, may be too high, since 91% of it is tunnelling between modes, which this method overestimates across weakly bound chains or molecules.", "The heat capacity is 1.82 MJ/(m³ K). In displacements as large as classical thermal motion's, the cubic forces are 24% of the harmonic ones. The strongest bonds set that figure, which says little of a loosely held atom. Over all the modes, most of which carry little heat, the phonons' widths are on average 34.7% of their frequencies, and would be 12.3% without four-phonon scattering. Four-phonon collisions make 33% of the scattering of those that carry the heat.", "Half of the heat is carried by phonons below 66 cm⁻¹, and nine tenths below 324, in a spectrum that reaches 3129 and whose widest gap runs from 1717 to 2872. Half is carried by free paths of over 1.6 nm, in modes that hold 3.2% of the heat capacity. Half is carried by phonons that are faster than 2.8 km/s, and half by those that live longer than 0.53 ps. These medians follow whichever modes still carry the heat, so more scattering can raise them.", "By frequency, in steps of 50 cm⁻¹ from zero, the shares of the heat are 30, 44, 6, 2, 3, 4, 6 and 5%, with 1% above 400. By branch, counted from the lowest at each wavevector, the first 6 carry 23, 33, 22, 1, 2 and 2%, and the other 21 together 17%.", "These are the 8 modes with the largest shares of the heat on this mesh of 1,089 wavevectors, each with its number of equivalent wavevectors, its frequency, speed and lifetime, and their joint share: branch 3 at q = (1/11, 0, 0), ×6, 47 cm⁻¹, 5.6 km/s, 1.7 ps, 5.9%; branch 3 at q = (0, 1/11, 1/3), ×6, 65 cm⁻¹, 5.5 km/s, 0.89 ps, 3.0%; branch 2 at q = (1/11, 0, 0), ×6, 20 cm⁻¹, 2.7 km/s, 3.5 ps, 3.0%; branch 3 at q = (1/11, 0, 1/3), ×6, 57 cm⁻¹, 4.7 km/s, 1.1 ps, 2.7%; branch 1 at q = (1/11, 0, 0), ×6, 18 cm⁻¹, 2.6 km/s, 3.4 ps, 2.7%; branch 2 at q = (1/11, 1/11, 1/3), ×12, 43 cm⁻¹, 3.2 km/s, 0.97 ps, 1.7%; branch 3 at q = (0, 0, 1/3), ×2, 39 cm⁻¹, 4.4 km/s, 1.8 ps, 1.7%; branch 1 at q = (1/11, 1/11, 1/3), ×12, 34 cm⁻¹, 2.8 km/s, 1.1 ps, 1.6%. The modes nearest Γ also stand for the longer waves that the mesh misses, so their shares, and those of the lowest frequencies, depend on the mesh. The four-phonon rates are sampled at random, so the lifetime and share of a mode that is scattered mostly that way can be far off.", "It would be 10% higher without four-phonon scattering, the same with one isotope of each element, and the same by relaxation times, which treat every collision as resisting the flow. Tunnelling between modes gives 89% of it, or 3.8 W/(m K), which is left out of the shares of the heat above. In grains of 100 nm, whose walls scatter every phonon, it is 4.25 W/(m K), or 100% as much. That includes 3.8 W/(m K) of tunnelling, which was calculated again with the walls' scattering added to the modes' widths. Of the heat in those grains, tunnelling aside, half is carried below 68 cm⁻¹ and nine tenths below 325, and the lowest three branches carry 77%. Tunnelling isn't calculated again for the mean values without four-phonon scattering and with one isotope of each element, but is held at 3.8 W/(m K).", "By the fitted force constants, the lowest optical mode at Γ is 118 cm⁻¹, moving the atoms mostly perpendicular to c, with 45% of its kinetic energy on C, 32% on H (26% on H2) and 16% on F; and the lowest mode of the waves that double the cell, at q = (0, 1/2, 1), is 54 cm⁻¹, with 47% of its kinetic energy on F, 29% on C, 12% on H and 11% on N. A mode can be low because its atoms are heavy, so these shares needn't show which atom is held most loosely.", "At 300 K its phonons are strongly damped. Heat then also shifts their frequencies, which is left out, and can change the value by a third or more. The widths and the four-phonon share may be too high, and the conductivity too low, since the crystal has stiff bonds, with phonons up to 3129 cm⁻¹, and where such bonds swing, as in a molecular ion, this method can overstate four-phonon scattering. Hydrogen's zero-point motion is large, and its effect on the force constants is left out. In our test, r²SCAN gave LiH 1.5 times its measured conductivity, and NaH 3 times a pressed pellet's.", "A separate calculation of its harmonic spectrum, by frozen waves, found no imaginary mode at its own wavevectors.", "The remaining notes are on the crystal's structure and ground state.", "Learned potentials relaxed some other structures of this formula and put them higher, and DFT didn't calculate them, so one may still be lower."]}, "run_times": {"this_property": ["Drawing of randomly displaced supercells: 2 s on 4 vCPUs (AMD EPYC).", "r²SCAN+rVV10 single point, 130 runs: from 3 s (27 atoms, 12 k-points) to 14 s (45 atoms, 9 k-points) on 4 vCPUs, summing to 15 min.", "r²SCAN+rVV10 single point, 32 runs (45 atoms): from 3 s to 10 s (both of those: 12 k-points) on 16 vCPUs, summing to 3.8 min.", "r²SCAN DFPT permittivity and Born charges with their ground state (9 atoms, 5×5×5 k-mesh, further k-points of its own for the field's response): 5 s on 4 vCPUs (AMD EPYC).", "phono3py and FourPhonon, phonon Boltzmann transport with three-phonon scattering and randomly sampled four-phonon processes, after a fit of force constants to given forces (9 atoms, 1,089 three-phonon q-points): 3.0 min on 16 vCPUs (Intel Xeon).", "Together these used 2.8 vCPU-hours."]}}